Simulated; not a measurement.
{"formula": "CoPtSnO6", "space_group": "P4_2nm", "property": "band gap", "method": {"name": "HSE06, without phonons or spin–orbit coupling", "program": "dft", "known_error": "In our tests on 44 magnetic insulators of 3d metals, HSE06 missed the measured gap, mostly an edge of absorption, by 0.7 eV on average, and was usually too wide."}, "notes": ["Those differ slightly, which adds to the error of any difference between the runs, and can by itself fail a check.", "Whether the gap is direct is judged in the zone of the magnetic cell, which is twice as large as the crystal's primitive cell and folds its bands.", "HSE06 with spin–orbit coupling isn't set up here for magnets.", "Spin–orbit coupling, which is left out, may change this gap.", "The remaining notes are on the crystal's structure and ground state.", "r²SCAN+U can choose the wrong magnetic order, or give one to a crystal that really has none."], "caution": "Some of these results are doubtful; see the notes after them.", "values": {"band_gap_eV": 0.78, "gap_type": "indirect", "least_direct_gap_eV": 1.03, "band_gap_with_spin_orbit_eV": null, "sizes_of_the_largest_moments_within_atomic_spheres_μB": {"Co": 3.1, "Pt": 0.32, "O": 0.27}}, "structure": {"cell": {"a": 4.582, "c": 9.461}, "sites": [["Co", "2a", 0, 0, 0], ["Pt", "2a", 0, 0, 0.3317], ["Sn", "2a", 0, 0, 0.6647], ["O", "4c", 0.1868, 0.1868, 0.1658], ["O", "4c", 0.1986, 0.1986, 0.4926], ["O", "4c", 0.2007, 0.2007, 0.8343]], "relaxed_in": "r²SCAN+U (U = 2.3 eV on Co)", "starting_structure": "a calculated one from the Alexandria database"}, "ground_state": {"method": "r²SCAN+U", "program": "dft", "energy_above_hull_meV_per_atom": 83, "band_gap_eV": 0.0, "band_gap_with_spin_orbit_eV": 0.0, "magnetic_order": "antiferromagnetic", "kind_of_order_is_decided_in_this_method": false}, "notes_on_the_results": {"notes": ["HSE06 can hold up moments and open a false gap in a compound of a 4d or 5d metal that is really a metal, as many ruthenates and molybdates are.", "The structure was relaxed as a metal's, since r²SCAN+U leaves it no gap.", "The remaining notes are on the crystal's structure and ground state.", "The magnetic order is undecided, since the lowest states are too close to rank with confidence.", "The crystal comes out as a metal with its U, which suits insulators: a U favours moments, and an order of charges or orbitals that would open a gap can be missed."]}, "run_times": {"this_property": ["HSE06 single point with band energies, 2 runs (36 atoms, 75 k-points, spin-polarised): 3.8 min (bands at 6 k-points) and 4.3 min (bands at 5 k-points) on 32 vCPUs (AMD EPYC).", "PBEsol+U single point, 2 runs (36 atoms, 9 k-points, spin-polarised): 18 to 21 s each on 4 vCPUs (AMD EPYC).", "PBEsol+U search for the lowest filling of the orbitals (36 atoms, 9 k-points, spin-polarised, light settings): 9.3 min on 4 vCPUs (AMD EPYC).", "HSE06 single point with band energies (36 atoms, 75 k-points, bands at 5 k-points, spin-polarised): 12 min on 32 vCPUs (AMD EPYC).", "Together these used 12 vCPU-hours."]}}